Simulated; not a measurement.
{"title": "SiH₄(g) + H* → SiH₃* + H₂(g), at a surface Si atom at a step's edge on H-covered 4H-SiC(000-1) with bilayer steps", "sort": "exchange with a surface group", "process": "epitaxy on 4H-SiC from the vapour, or its doping, pretreatment or contamination", "equation": "SiH₄(g) + H* → SiH₃* + H₂(g)", "surface": "H-covered 4H-SiC(000-1) with bilayer steps: the face that ends in C, with a strip of the top bilayer, four zigzag chains wide, that runs along ⟨11-20⟩ and repeats every eight. The slab is two atomic layers thinner between the strips. The site is at the edge that ends in atoms with one dangling bond each. At the other edge, a top atom of Si is bonded to the lower terrace, and one of C bears two H. The terraces are far narrower than an off-axis wafer's, and only one of the polytype's two sorts of bilayer is on top. Each dangling bond bears H. The site is a surface Si atom at a step's edge. In the equation, * marks a group on the surface.", "molecules": ["silane"], "series": [{"series": "exchange with a surface group, as the face changes (reaction: SiH₄(g) + H* → SiH₃* + H₂(g); crystal: 4H-SiC; cover of the other sites: H)", "what_changes": "the face", "here": "(000-1) with bilayer steps, at a surface Si atom at a step's edge"}, {"series": "exchange with a surface group, as the reaction changes (crystal: 4H-SiC; face: (000-1) with bilayer steps; cover of the other sites: H; at a surface Si atom at a step's edge)", "what_changes": "the reaction", "here": "SiH₄(g) + H* → SiH₃* + H₂(g)"}], "method": {"slab": "The slab has 6 atomic layers, and was built at the bulk's r²SCAN+rVV10 lattice constants. Its lowest two layers are held, as is the underside's ending of H. The top's reconstruction and cover were chosen, and weren't tested against others. For this record DFT relaxed all but the 96 held atoms of the slab's 232 (Si₈₀C₈₀H₇₂), in a periodic cell of 12.30 by 21.30 Å at 90° (2.62 nm²) that is 27.5 Å high.", "dft": "Plane-wave PAW DFT in our DFT code, with a cutoff of 510 eV (around which the plane waves fade out), the single k-point (0.25, 0.25), Gaussian smearing of 0.02 eV and a dipole correction. Each gas is one molecule in a box, at the same cutoff. Structures were converged on r²SCAN+rVV10's own forces, to 0.03 eV/Å unless a doubt says otherwise, by our optimiser, in which a learned potential only chooses the next point. Each energy is then a single point with a search for lower electronic states, magnetic ones included. The values in HSE06-D3(BJ), rev-vdW-DF2, RPBE and ωB97M-V are such single points on r²SCAN+rVV10's structures, and not those methods' own minima or saddles. RPBE has no dispersion term, so can put a state that dispersion binds, as it does a large adsorbed molecule, far too high.", "search": "Paths were searched with the potential PET-MAD (PET-MAD-S 1.6, learned from r²SCAN without spin), with D3(BJ) added. From 2 choices of reacting atoms it relaxed 112 poses with the bonds half made, tried to climb from 22 of them to saddles, and drove the bonds from 10 other starts, and found 7 paths, repeats included. The choices were of these sorts: the two bonds swap partners; the molecule's Si atom gives one of its own H atoms to the leaving group, and takes the surface's. 5 of the lowest paths were then tried in DFT. The record gives one that runs downhill from the gas if there is one, and otherwise the lowest, preferring those without side reactions. Each saddle has a negative curvature in DFT, and was followed down on both sides. A lower path, or another reaction altogether, may exist. Any barrier between the gas and the path's start wasn't searched for in DFT.", "clusters": "A value “on a cluster” is the slab's in ωB97M-V, plus the named method's less ωB97M-V's on C3H14Si2, which is cut from each structure around the reacting atoms, with H on its 7 cut bonds. A gas is its own cluster. Those runs are our DFT code's, all-electron and scalar-relativistic, with the functionals in x2c-TZVPPall with added diffuse functions, and with no counterpoise correction. CCSD(T) is on restricted Hartree–Fock orbitals, with a frozen core and frozen natural orbitals, in x2c-TZVPPall, and MP2 adds the step to x2c-QZVPPall with diffuse functions, without extrapolating. Whatever the cluster leaves out, such as most of a molecule's binding by dispersion, stays the hybrid's. As a test of the cut, the change from r²SCAN+rVV10 to ωB97M-V in the barrier differs by 0.01 eV between cluster and slab, or 0% of that value.", "zero_point_terms": "They are harmonic, from the vibrations of 12 atoms at and around the reacting bonds, with all the others held. Each is for r²SCAN+rVV10's own states, and needn't suit a method whose value is between others.", "warnings": "The optimiser's points go through the program's interface for dynamics, which can warn of a trajectory's energy whenever the search jumps to an unrelated structure. A real change of electronic state at a given structure shows against its single point, and is then listed as a doubt."}, "known_errors": ["This sort of step hasn't been checked against measurements. Where 17 of our saddles' energies from the gas were set against experiments, mostly for small molecules on silicon and metals, r²SCAN+rVV10 was off by 0.38 eV on average (70% of their mean size), and too low in 16. On the same structures the error was 0.30 eV (55%) in rev-vdW-DF2, 0.28 eV (51%) in RPBE.", "In 94 random steps of this kind, a second search with two to four times the tries found a path more than 0.1 eV lower, or one with no barrier, in 6, where barriers averaged 1.0 eV. Six slower ones hadn't ended, and neither search can find a mechanism that wasn't among its routes.", "On our structures, mostly of non-metals, VASP's single points repeated 133 of r²SCAN+rVV10's barriers to 0.008 eV on average (1% of their mean size), and 159 reaction energies to 0.012 eV (1%). A finer k-mesh moved such values by under 0.01 eV on average (under 1%), and by 0.17 eV at most.", "Energies are electronic ones, extrapolated to no smearing, with no zero-point, thermal or entropy terms and no spin–orbit coupling. They hold for this slab and coverage, and the slab's size wasn't varied for this case."], "reacting_bonds": {"site_and_mechanism": "the molecule's Si atom gives one of its own H atoms to the leaving group, and takes the surface's", "bonds_to_form": ["Si233–Si19", "Si233–H231", "H235–H234"], "bonds_to_break": ["Si233–H234", "Si233–H235", "Si19–H231"]}, "outcome": "Two saddles were found on the path.", "values": [{"quantity": "barrier", "definition": "The energy of saddle 1 less that of the path's start. It's the path's largest rise from a minimum to a later saddle.", "eV": {"r²SCAN+rVV10": 2.32, "CCSD(T) on a cluster": 2.54, "HSE06-D3(BJ)": 2.36, "rev-vdW-DF2": 2.2, "RPBE": 2.23, "ωB97M-V": 2.48}, "agreement": "The slab's 4 methods with dispersion span 0.28 eV, or 12% of r²SCAN+rVV10's value.", "zero_point_term_to_add_eV": {"r²SCAN+rVV10": -0.12}}, {"quantity": "saddle's energy from the gas", "definition": "The energy of saddle 1 less that of the reactants apart. It's negative where the saddle lies below the gas's level.", "eV": {"r²SCAN+rVV10": 2.13, "CCSD(T) on a cluster": 2.29, "HSE06-D3(BJ)": 2.06, "rev-vdW-DF2": 1.99, "RPBE": 2.35, "ωB97M-V": 2.22}, "agreement": "The slab's 4 methods with dispersion agree on the sign, and span 0.23 eV, or 11% of r²SCAN+rVV10's value. RPBE, without dispersion, has the same sign as r²SCAN+rVV10.", "zero_point_term_to_add_eV": {"r²SCAN+rVV10": -0.09}}, {"quantity": "reverse barrier", "definition": "The energy of saddle 1 less that of the path's end. It's the largest such rise on the way back from the path's end.", "eV": {"r²SCAN+rVV10": 1.93, "CCSD(T) on a cluster": 2.1, "HSE06-D3(BJ)": 2.02, "rev-vdW-DF2": 1.86, "RPBE": 1.83, "ωB97M-V": 2.0}, "agreement": "The slab's 4 methods with dispersion span 0.16 eV, or 8% of r²SCAN+rVV10's value.", "zero_point_term_to_add_eV": {"r²SCAN+rVV10": 0.0}}, {"quantity": "largest rise", "definition": "Each method's own largest rise from one state to a later one, between the reactants and the products, among the states that it calculated. In r²SCAN+rVV10 it's from the path's start to saddle 1.", "eV": {"r²SCAN+rVV10": 2.32, "CCSD(T) on a cluster": 2.54, "HSE06-D3(BJ)": 2.36, "rev-vdW-DF2": 2.2, "RPBE": 2.35, "ωB97M-V": 2.48}, "agreement": "The slab's 4 methods with dispersion span 0.28 eV, or 12% of r²SCAN+rVV10's value.", "zero_point_term_to_add_eV": {"r²SCAN+rVV10": -0.12}}, {"quantity": "adsorption energy", "definition": "The energy of the path's start less that of the reactants apart. It's negative where the gas binds, before it reacts. Only places near the reacting sites were searched.", "eV": {"r²SCAN+rVV10": -0.2, "CCSD(T) on a cluster": -0.25, "HSE06-D3(BJ)": -0.3, "rev-vdW-DF2": -0.21, "RPBE": 0.13, "ωB97M-V": -0.26}, "agreement": "The slab's 4 methods with dispersion agree on the sign, and span 0.10 eV, or 50% of r²SCAN+rVV10's value. RPBE, without dispersion, has the opposite sign to r²SCAN+rVV10.", "zero_point_term_to_add_eV": {"r²SCAN+rVV10": 0.03}}, {"quantity": "reaction energy", "definition": "The energy of the products apart less that of the reactants apart. It's negative where the step releases energy. The surface after was relaxed from this path's end, and may not be in its lowest form.", "eV": {"r²SCAN+rVV10": 0.21, "CCSD(T) on a cluster": 0.22, "HSE06-D3(BJ)": 0.07, "rev-vdW-DF2": 0.16, "RPBE": 0.52, "ωB97M-V": 0.26}, "agreement": "The slab's 4 methods with dispersion agree on the sign, and span 0.19 eV, or 90% of r²SCAN+rVV10's value. RPBE, without dispersion, has the same sign as r²SCAN+rVV10.", "zero_point_term_to_add_eV": {"r²SCAN+rVV10": -0.12}}, {"quantity": "reaction energy before anything leaves", "definition": "The energy of the path's end less that of the reactants apart.", "eV": {"r²SCAN+rVV10": 0.2, "CCSD(T) on a cluster": 0.19, "HSE06-D3(BJ)": 0.04, "rev-vdW-DF2": 0.13, "RPBE": 0.52, "ωB97M-V": 0.23}, "agreement": "The slab's 4 methods with dispersion agree on the sign, and span 0.19 eV, or 95% of r²SCAN+rVV10's value. RPBE, without dispersion, has the same sign as r²SCAN+rVV10.", "zero_point_term_to_add_eV": {"r²SCAN+rVV10": -0.08}}, {"quantity": "desorption energy of what leaves", "definition": "The energy of the products apart less that of the path's end. It includes the surface's relaxation afterwards, and no barrier to it was searched for.", "eV": {"r²SCAN+rVV10": 0.02, "CCSD(T) on a cluster": 0.03, "HSE06-D3(BJ)": 0.04, "rev-vdW-DF2": 0.02, "RPBE": 0.0, "ωB97M-V": 0.03}, "agreement": "The slab's 4 methods with dispersion agree on the sign, and span 0.02 eV.", "zero_point_term_to_add_eV": {"r²SCAN+rVV10": -0.04}}], "rate_constants": {"about": "log₁₀ of rates in s⁻¹ over one saddle at one site, by harmonic transition-state theory. Each takes its method's energies, and r²SCAN+rVV10's quantum vibrations of the atoms that the zero-point terms cover, with those under 50 cm⁻¹ raised to that. The spread is that of the methods with dispersion. It isn't the whole error, since tunnelling, other paths, anharmonic motion and the other atoms' entropy are left out. None is given where a barrier is too low for the theory, or from a molecule that the method binds by under 3kT. They haven't been checked against measurements, and aren't rates of growth or etching.", "tables": [{"of": "From the gas over saddle 1. It's for a free site and an ideal gas at 1 Torr, and holds while adsorbed molecules mostly desorb again. None is given where they would mostly fill the site.", "rates": [{"celsius": 1100, "log10_per_second": {"r²SCAN+rVV10": -2.3, "CCSD(T) on a cluster": -2.8, "HSE06-D3(BJ)": -2.0, "rev-vdW-DF2": -1.8, "RPBE": -3.1, "ωB97M-V": -2.6}, "spread_in_decades": 1.0}, {"celsius": 1350, "log10_per_second": {"r²SCAN+rVV10": -0.9, "CCSD(T) on a cluster": -1.4, "HSE06-D3(BJ)": -0.7, "rev-vdW-DF2": -0.5, "RPBE": -1.6, "ωB97M-V": -1.2}, "spread_in_decades": 0.9}, {"celsius": 1600, "log10_per_second": {"r²SCAN+rVV10": 0.1, "CCSD(T) on a cluster": -0.4, "HSE06-D3(BJ)": 0.2, "rev-vdW-DF2": 0.4, "RPBE": -0.6, "ωB97M-V": -0.2}, "spread_in_decades": 0.8}]}]}, "states": {"about": "All of these are r²SCAN+rVV10's, unless a key names another method. An atom's number is its place in the cell, and a bonded neighbour is any atom within about 1.3 times the sum of the covalent radii, which at a saddle can be a mere contact. Energies count from the surface before the step, with any arriving gas far away. An imaginary wavenumber is from DFT's curvature along a direction that the optimiser's model gave, so its size is a lower limit. Stiff vibrations are the harmonic ones above 1300 cm⁻¹, of the atoms around the reacting bonds alone. A slab's gap and edges are those of the whole thin slab at its k-points, surface states and underside included, so they aren't the material's own. Those points omit Γ, so they can overstate even the slab's gap, and serve only to compare states. Where a molecule has no bound empty level, its LUMO is a state of its box. The dipole is the whole cell's, and is positive where its positive end is on top.", "in_order": [{"state": "the surface before the step", "is": "a minimum", "lengths_Å": {"Si19–H231": 1.5}, "stiff_vibrations_per_cm": [2133, 3004, 3006], "bonded_neighbours_Å": {"Si19": "H231 1.50, C3 1.87, C2 1.87, C47 1.88", "H231": "Si19 1.50"}, "bader_charges_e": {"Si19": 2.88, "H231": -0.71}, "gap_eV": {"r²SCAN+rVV10": 3.29, "HSE06-D3(BJ)": 3.9}, "band_edges_from_the_vacuum_eV": {"r²SCAN+rVV10": {"highest_filled": -4.54, "lowest_empty": -1.25}, "HSE06-D3(BJ)": {"highest_filled": -4.94, "lowest_empty": -1.04}}, "dipole_e_Å": 2.49}, {"state": "the arriving gas", "is": "a molecule of SiH₄", "lengths_Å": {"H235–H234": 2.42, "Si233–H234": 1.48, "Si233–H235": 1.48}, "stiff_vibrations_per_cm": [2237, 2242, 2243, 2244], "bonded_neighbours_Å": {"Si233": "H236 1.48, H235 1.48, H234 1.48, H237 1.48", "H234": "Si233 1.48", "H235": "Si233 1.48"}, "bader_charges_e": {"Si233": 2.77, "H234": -0.69, "H235": -0.69}, "homo_lumo_gap_eV": {"r²SCAN+rVV10": 8.81, "HSE06-D3(BJ)": 9.0}}, {"state": "the path's start", "is": "a minimum", "energy_eV": -0.2, "lengths_Å": {"Si233–Si19": 4.75, "Si233–H231": 3.25, "H235–H234": 2.42, "Si233–H234": 1.49, "Si233–H235": 1.48, "Si19–H231": 1.5}, "stiff_vibrations_per_cm": [2131, 2217, 2236, 2242, 2243, 3006, 3007], "bonded_neighbours_Å": {"Si19": "H231 1.50, C3 1.87, C2 1.87, C47 1.88", "H231": "Si19 1.50", "Si233": "H235 1.48, H236 1.48, H237 1.48, H234 1.49", "H234": "Si233 1.49", "H235": "Si233 1.48"}, "bader_charges_e": {"Si19": 2.88, "H231": -0.71, "Si233": 2.76, "H234": -0.7, "H235": -0.69, "sum over the atoms from the gas": 0.0}, "gap_eV": {"r²SCAN+rVV10": 3.29, "HSE06-D3(BJ)": 3.9}, "dipole_e_Å": 2.48}, {"state": "saddle 1", "is": "a saddle", "energy_eV": 2.13, "lengths_Å": {"Si233–Si19": 4.08, "Si233–H231": 2.61, "H235–H234": 1.15, "Si233–H234": 1.65, "Si233–H235": 1.53, "Si19–H231": 1.51}, "angles_deg": {"H234–Si233–Si19": 158, "H235–Si233–Si19": 160, "H231–Si19–Si233": 9, "H234–Si233–H231": 152, "H235–Si233–H231": 165, "Si19–H231–Si233": 166, "Si233–H234–H235": 63, "Si233–H235–H234": 75}, "imaginary_wavenumber_per_cm": 1036, "stiff_vibrations_per_cm": [1653, 2072, 2118, 2198, 2222, 3005, 3010], "bonded_neighbours_Å": {"Si19": "H231 1.51, C2 1.86, C3 1.86, C47 1.88", "H231": "Si19 1.51", "Si233": "H237 1.49, H236 1.49, H235 1.53, H234 1.65", "H234": "Si233 1.65", "H235": "Si233 1.53"}, "bader_charges_e": {"Si19": 2.88, "H231": -0.71, "Si233": 1.87, "H234": -0.24, "H235": -0.35}, "gap_eV": {"r²SCAN+rVV10": 3.16, "HSE06-D3(BJ)": 3.81}, "dipole_e_Å": 2.47}, {"state": "intermediate 1", "is": "a minimum", "energy_eV": 1.65, "lengths_Å": {"Si233–Si19": 2.88, "Si233–H231": 1.71, "H235–H234": 0.74, "Si233–H234": 2.98, "Si233–H235": 2.95, "Si19–H231": 1.58}}, {"state": "saddle 2", "is": "a saddle", "energy_eV": 1.8, "lengths_Å": {"Si233–Si19": 2.43, "Si233–H231": 1.58, "H235–H234": 0.74, "Si233–H234": 3.47, "Si233–H235": 3.82, "Si19–H231": 1.93}, "angles_deg": {"H234–Si233–Si19": 175, "H235–Si233–Si19": 173, "H231–Si19–Si233": 40, "H234–Si233–H231": 126, "H235–Si233–H231": 135, "Si19–H231–Si233": 87, "Si233–H234–H235": 113, "Si233–H235–H234": 57}, "imaginary_wavenumber_per_cm": 482, "stiff_vibrations_per_cm": [1878, 2142, 2159, 3025, 3025, 4415], "bonded_neighbours_Å": {"Si19": "C2 1.86, C3 1.86, C47 1.92, Si233 2.43", "H231": "Si233 1.58", "Si233": "H237 1.50, H236 1.50, H231 1.58, Si19 2.43", "H234": "H235 0.74", "H235": "H234 0.74"}, "bader_charges_e": {"Si19": 2.63, "H231": -0.69, "Si233": 1.47, "H234": 0.0, "H235": -0.01}, "gap_eV": {"r²SCAN+rVV10": 3.26, "HSE06-D3(BJ)": 3.84}, "dipole_e_Å": 2.3}, {"state": "the path's end", "is": "a minimum", "energy_eV": 0.2, "lengths_Å": {"Si233–Si19": 2.39, "Si233–H231": 1.49, "H235–H234": 0.74, "Si233–H234": 3.57, "Si233–H235": 4.01, "Si19–H231": 3.41}, "stiff_vibrations_per_cm": [2179, 2183, 2199, 3001, 3003, 4417], "bonded_neighbours_Å": {"Si19": "C3 1.87, C2 1.88, C47 1.90, Si233 2.39", "H231": "Si233 1.49", "Si233": "H231 1.49, H237 1.49, H236 1.49, Si19 2.39", "H234": "H235 0.74", "H235": "H234 0.74"}, "bader_charges_e": {"Si19": 2.31, "H231": -0.69, "Si233": 1.88, "H234": 0.0, "H235": 0.0}, "gap_eV": {"r²SCAN+rVV10": 3.28, "HSE06-D3(BJ)": 3.89}, "dipole_e_Å": 2.36}, {"state": "the surface after the step", "is": "a minimum", "lengths_Å": {"Si233–Si19": 2.39, "Si233–H231": 1.49, "Si19–H231": 3.41}, "stiff_vibrations_per_cm": [2178, 2184, 2199, 3001, 3004], "bonded_neighbours_Å": {"Si19": "C3 1.87, C2 1.88, C47 1.90, Si233 2.39", "H231": "Si233 1.49", "Si233": "H231 1.49, H237 1.49, H236 1.49, Si19 2.39"}, "bader_charges_e": {"Si19": 2.31, "H231": -0.69, "Si233": 1.88}, "gap_eV": {"r²SCAN+rVV10": 3.28, "HSE06-D3(BJ)": 3.89}, "band_edges_from_the_vacuum_eV": {"r²SCAN+rVV10": {"highest_filled": -4.63, "lowest_empty": -1.34}, "HSE06-D3(BJ)": {"highest_filled": -5.03, "lowest_empty": -1.14}}, "dipole_e_Å": 2.36}, {"state": "the leaving gas", "is": "a molecule of H₂", "lengths_Å": {"H235–H234": 0.74}, "stiff_vibrations_per_cm": [4426], "bonded_neighbours_Å": {"H234": "H235 0.74", "H235": "H234 0.74"}, "bader_charges_e": {"H234": 0.0, "H235": 0.0}, "homo_lumo_gap_eV": {"r²SCAN+rVV10": 10.91, "HSE06-D3(BJ)": 11.48}}]}, "structures": {"about": "Positions in Å of the reacting groups and the atoms that hold them, with the vacuum along +z. The slab is periodic in its plane, so two bonded atoms may be printed a cell apart. The minima and saddles are r²SCAN+rVV10's.", "the path's start": "C2 4.61 9.74 13.12; C3 7.69 9.74 13.12; Si19 6.15 8.87 12.51; C47 6.15 8.87 10.63; H231 6.15 7.47 13.04; Si233 6.18 4.50 14.37; H234 6.17 3.02 14.37; H235 6.18 4.99 15.77; H236 7.39 4.99 13.68; H237 4.96 4.99 13.68", "saddle 1": "C2 4.61 9.73 13.12; C3 7.69 9.73 13.12; Si19 6.15 8.88 12.50; C47 6.15 8.87 10.63; H231 6.15 7.47 13.03; Si233 6.16 5.33 14.52; H234 6.15 3.69 14.74; H235 6.16 4.34 15.68; H236 7.37 5.00 13.72; H237 4.94 5.01 13.74", "saddle 2": "C2 4.58 9.76 13.12; C3 7.71 9.75 13.13; Si19 6.15 8.90 12.61; C47 6.15 8.86 10.69; H231 6.21 6.98 12.59; Si233 6.14 7.04 14.17; H234 6.45 4.35 16.34; H235 6.04 4.43 16.96; H236 7.38 6.20 14.23; H237 5.00 6.07 14.13", "the path's end": "C2 4.60 9.75 13.12; C3 7.70 9.75 13.12; Si19 6.15 8.86 12.55; C47 6.15 8.86 10.65; H231 6.25 5.53 13.27; Si233 6.15 6.88 13.89; H234 6.74 3.68 15.38; H235 6.40 3.48 16.00; H236 7.29 7.00 14.84; H237 4.92 6.87 14.73"}, "run_times": ["relaxations with the learned potential PET-MAD and D3(BJ) (232 atoms): 38 s on 8 vCPUs (Intel Xeon).", "search for the step's paths with the learned potential PET-MAD and D3(BJ) (237 atoms): 6,116 s on 16 vCPUs (Intel Xeon).", "r²SCAN+rVV10 relaxation in our DFT code, with the learned potential PET-MAD choosing the steps, 4 runs (232 to 237 atoms): 82 to 267 s each on 16 vCPUs (AMD EPYC).", "r²SCAN+rVV10 single point in our DFT code, with a search for lower electronic states, 9 runs (232 to 237 atoms): 157 to 265 s each on 16 vCPUs (AMD EPYC, Intel Xeon).", "r²SCAN+rVV10 relaxation of a molecule in our DFT code, with the learned potential PET-MAD choosing the steps, 2 runs (2 to 5 atoms): 19 to 30 s each on 8 vCPUs (AMD EPYC, Intel Xeon).", "r²SCAN+rVV10 single point of a molecule in our DFT code, with a search for lower electronic states, 2 runs (2 to 5 atoms): 14 to 20 s each on 8 vCPUs (AMD EPYC).", "r²SCAN+rVV10 search for saddles and their ends in our DFT code, with the learned potential PET-MAD choosing the steps (237 atoms): 3,723 s on 16 vCPUs (AMD EPYC).", "rev-vdW-DF2 single point of a molecule in our DFT code, with a search for lower electronic states, 2 runs (2 to 5 atoms): 10 to 19 s each on 8 vCPUs (AMD EPYC, Intel Xeon).", "RPBE single point of a molecule in our DFT code, with a search for lower electronic states, 2 runs (2 to 5 atoms): 5 to 6 s each on 8 vCPUs (AMD EPYC).", "HSE06-D3(BJ) single point of a molecule in our DFT code, with a search for lower electronic states, 2 runs (2 to 5 atoms): 15 to 16 s each on 8 vCPUs (AMD EPYC, Intel Xeon).", "ωB97M-V single point of a molecule in our DFT code, with a search for lower electronic states, 2 runs (2 to 5 atoms): 37 to 55 s each on 8 vCPUs (AMD EPYC, Intel Xeon).", "rev-vdW-DF2 single point in our DFT code, with a search for lower electronic states (232 atoms): 102 s on 16 vCPUs (AMD EPYC).", "RPBE single point in our DFT code, with a search for lower electronic states (232 atoms): 101 s on 16 vCPUs (AMD EPYC).", "HSE06-D3(BJ) single point in our DFT code, with a search for lower electronic states (232 atoms): 27 s on one H200.", "ωB97M-V single point in our DFT code, with a search for lower electronic states (232 atoms): 102 s on one H200.", "rev-vdW-DF2 single points on 5 structures in our DFT code, with a search for lower electronic states (237 atoms): 632 s on 16 vCPUs (AMD EPYC).", "RPBE single points on 5 structures in our DFT code, with a search for lower electronic states (237 atoms): 501 s on 16 vCPUs (AMD EPYC).", "HSE06-D3(BJ) single points on 5 structures in our DFT code, with a search for lower electronic states (237 atoms): 130 s on one H200.", "ωB97M-V single points on 5 structures in our DFT code, with a search for lower electronic states (237 atoms): 464 s on one H200.", "r²SCAN+rVV10 force constants by finite differences in our DFT code, 6 runs (232 to 237 atoms): 787 to 4,722 s each on 16 vCPUs (AMD EPYC, Intel Xeon).", "r²SCAN+rVV10 force constants by finite differences in our DFT code, 2 runs (2 to 5 atoms): 38 to 48 s each on 8 vCPUs (AMD EPYC, Intel Xeon).", "single points of a molecule or a capped cluster in HSE06-D3(BJ), ωB97M-V, r²SCAN+rVV10, in a triple-zeta basis, in our DFT code, 8 runs (2 to 19 atoms): 3 to 88 s each on 8 vCPUs (AMD EPYC, Intel Xeon).", "CCSD(T) of a molecule or a capped cluster in a triple-zeta basis, with MP2 in a quadruple-zeta one, in our DFT code, 8 runs (2 to 19 atoms): 4 to 662 s each on 8 vCPUs (AMD EPYC, Intel Xeon)."]}